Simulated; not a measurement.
{"formula": "Ba3Cu2Zn2As4", "space_group": "P-3m1", "property": "plasma frequency and Fermi velocity", "method": {"name": "r²SCAN+rVV10", "program": "The DFT code and BoltzTraP2 26.3.1", "known_error": "In our tests on 28 metals, its plasma frequencies missed the measured ones by 13% in the median and were mostly too high, most of all in the magnets Fe and FeSn, at 1.7 and 2.6 times the measured."}, "notes": ["BoltzTraP2 interpolated the bands from 266 irreducible k-points. The sums over the Fermi surface are at 300 K, without spin–orbit coupling. The plasma frequency is Drude's, unscreened. All electrons are taken to have one mean free path λ, which isn't calculated. Correlations that make electrons heavier are left out."], "caution": "Some of these results are doubtful; see the notes after them.", "structure": {"cell": {"a": 4.295, "c": 16.722}, "sites": [["Ba", "1a", 0, 0, 0], ["Ba", "2c", 0, 0, 0.2753], ["Cu", "2d", "1/3", "2/3", 0.1381], ["Zn", "2d", "1/3", "2/3", 0.5566], ["As", "2d", "1/3", "2/3", 0.4027], ["As", "2d", "1/3", "2/3", 0.8624]], "relaxed_in": "r²SCAN+rVV10", "starting_structure": "a calculated one from the Alexandria database"}, "values": {"plasma_frequency_eV": 0.35, "rms_fermi_velocity_1e5_m_per_s": 2.39, "resistivity_times_mean_free_path_1e-16_ohm_m2": null, "lowest_plasma_frequency_eV": 0.15, "highest_plasma_frequency_eV": 0.42, "resistivity_times_mean_free_path_along_best_axis_1e-16_ohm_m2": 801, "resistivity_times_mean_free_path_along_worst_axis_1e-16_ohm_m2": null}, "ground_state": {"method": "r²SCAN+rVV10", "program": "dft", "energy_above_hull_meV_per_atom": 21, "magnetic_order": "none"}, "notes_on_the_results": {"notes": ["The plasma frequency is 0.42 eV in the ab plane and 0.15 along c, with a root mean square of 0.35. On their own k-mesh, these sums have 0.020 states per eV and atom at the Fermi level.", "The resistivity times λ is 801 × 10⁻¹⁶ Ω m² in the ab plane and 3700 along c, with a harmonic mean of 1100. A product of over 999 isn't given as a value, since it is only rough, and the k-mesh's noise can make it far too low.", "A plasma frequency under 0.2 eV may be mostly the k-mesh's noise.", "In this method it has few carriers, whose number rests on a slight overlap of the bands, so these figures are only rough.", "The remaining notes are on the crystal's structure and ground state.", "The ground state's bands, in r²SCAN+rVV10, touch or overlap only slightly, and that functional can close a real gap."]}, "run_times": {"this_property": ["r²SCAN+rVV10 single point with band energies, 5 runs (11 atoms, 225 k-points): from 10 s (bands at 42 k-points) to 30 s (bands at 320 k-points) on 16 vCPUs (AMD EPYC), summing to 1.7 min.", "BoltzTraP2, band interpolation and Boltzmann transport, 3 runs (11 atoms, 7 bands): from 2 s (42 irreducible k-points) to 3 s (266 irreducible k-points) on 4 vCPUs (AMD EPYC), summing to 7 s.", "Together these used 28 vCPU-minutes."]}}